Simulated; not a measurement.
{"formula": "BaCoTaO5", "space_group": "C2/c", "property": "magnetic ground state among collinear orders", "method": {"name": "r²SCAN+U (U = 2.3 eV on Co)", "program": "dft", "known_error": "On oxides and halides with a U in our tests, it told rightly whether a magnet has a net moment or is an antiferromagnet in 158 of 184, missed measured ordered moments by 0.3 μB on average, and gave an order to 10 of 11 that really have none. Its competing phases and elements may have used any of our builds. Put on one zero, their energies agreed within 0.13 meV per atom in nine of ten, but about one magnetic run in fifty ended in another state."}, "notes": ["The moments are spins alone, and a site's is that within a sphere whose radius is about 0.4 of its atom's shortest bond.", "A label such as O2 counts that element's sites, in the structure's order.", "The values with spin–orbit coupling rest on a further run, with no atom moved and the spins started along c. All the others leave it out.", "In our tests on oxides, the gap in r²SCAN with a U missed measured ones by 0.5 eV on average, and was about as often too wide as too narrow."], "caution": "Some of these results are doubtful; see the notes after them.", "structure": {"cell": {"a": 6.89, "b": 9.598, "c": 7.521, "beta": 111.81}, "sites": [["Ba", "4e", 0, 0.3307, 0.25], ["Co", "4e", 0, 0.6843, 0.25], ["Ta", "4a", 0, 0, 0], ["O", "4e", 0, 0.0562, 0.25], ["O", "8f", 0.0826, 0.1932, 0.5967], ["O", "8f", 0.1994, 0.438, 0.9126]], "relaxed_in": "r²SCAN+U (U = 2.3 eV on Co)", "starting_structure": "a calculated one from the Alexandria database"}, "values": {"magnetic_order": "antiferromagnetic", "kind_of_order_is_decided_in_this_method": true, "net_moment_μB_per_formula_unit": 0.0, "site_moments_μB": {"Co": [2.85, -2.85], "O2": [0.15, -0.15], "O3": [0.18, -0.18]}, "with_spin_orbit": {"sizes_of_spin_moments_μB": {"Co": 2.85, "O": {"from": 0.0, "to": 0.18}}}, "without_it_on_the_same_k_points": {"sizes_of_spin_moments_μB": {"Co": 2.85, "O": {"from": 0.0, "to": 0.18}}}, "list_of_orders": [{"order": "the ground state's order (spins opposed in none of the Co–Co pairs at 4.24 Å and all at 5.16 Å)", "energy_meV_per_magnetic_atom": -17.8}, {"order": "spins opposed in half of the Co–Co pairs at 4.24 Å and none at 5.16 Å", "energy_meV_per_magnetic_atom": -15.0}, {"order": "spins opposed in half of the Co–Co pairs at 4.24 Å and half at 5.16 Å", "energy_meV_per_magnetic_atom": -12.4}, {"order": "spins opposed in all of the Co–Co pairs at 4.24 Å and all at 5.16 Å", "energy_meV_per_magnetic_atom": -12.3}, {"order": "parallel spins", "energy_meV_per_magnetic_atom": 0}]}, "ground_state": {"method": "r²SCAN+U", "program": "dft", "energy_above_hull_meV_per_atom": 82}, "notes_on_the_results": {"notes": ["By their coarse meshes of k-points, the list's energies can be several meV off.", "In a separate calculation of its elastic constants at 0 K, a strain lowered the structure's energy, so it came out mechanically unstable. These values are for it undistorted.", "Spins are parallel out to 4.24 Å, and opposed in all of the Co–Co pairs at 5.16 Å and in all at 5.91 Å. The spins form alternating (1 0 −1) layers, 3.0 Å apart.", "This is the lowest state found from 11 collinear starts. The list's distances and energies, per Co, are from rougher runs with fewer k-points, on the structure relaxed from parallel spins. With the full k-points, and relaxed only where that promised a gain, this state lies 17.7 meV per Co below parallel spins. Relaxing this order promised next to no gain, so its structure is the one to which the parallel start relaxed. The list leaves out further states, from −9.5 up.", "The electrons with a U may settle in several states, and this is the lowest that a search found in this cell."]}}